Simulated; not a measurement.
{"formula": "Sc3Bi2Se", "space_group": "Fddd", "property": "Bader charges", "method": {"name": "r²SCAN, with Bader's analysis of the density", "program": "our DFT code", "known_error": "In our tests on over 100 crystals, our DFT code's and VASP's mean charges of an element differed by 0.01 e in the median, and by about 0.3 e at most, in perchlorates, where our DFT code's match a calculation with all the electrons."}, "notes": ["A Bader charge is not an oxidation state: in a salt it's usually smaller, and in an alloy it also counts how the atoms share the space.", "Our own script averages the atoms' charges, and gives any maximum of the density on a bond between two like atoms of a non-metal or metalloid to those atoms.", "Electrons between the atoms, as in an electride, count as an atom's unless the density has a maximum there.", "The values leave out spin–orbit coupling."], "values": {"mean_charges_e": {"Sc": 1.56, "Bi": -1.57, "Se": -1.54}, "mean_basin_volumes_Å3": {"Sc": 12.5, "Bi": 39.6, "Se": 32.2}}, "structure": {"origin_choice": 2, "cell": {"a": 8.266, "b": 11.684, "c": 24.649}, "sites": [["Sc", "16e", 0.3572, 0.125, 0.125], ["Sc", "32h", 0.117, 0.369, 0.2115], ["Bi", "16g", 0.125, 0.125, 0.3769], ["Bi", "16g", 0.125, 0.125, 0.5439], ["Se", "16g", 0.125, 0.125, 0.0416]], "relaxed_in": "r²SCAN", "starting_structure": "a calculated one from the Alexandria database"}, "ground_state": {"method": "r²SCAN", "program": "our DFT code", "energy_above_hull_meV_per_atom": 47, "magnetic_order": "none"}, "run_times": {"this_property": ["Our DFT code, r²SCAN single point with Bader charges (24 atoms, 144 k-points): 28 s on 16 vCPUs (AMD EPYC)."]}}